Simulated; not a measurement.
{"reaction": "[MoOCl₂(OH)₂(H₂O)]⁻ + e⁻ ⇌ [MoCl₂(OH)₄]²⁻", "what": "Reduction of Mo(V) with 2 × chloride, at a net charge of −1, to Mo(IV), with no proton", "ligand": {"name": "chloride", "as_a_neutral_molecule": "HCl", "SMILES_without_its_movable_protons,_and_with_its_donors_numbered": "[Cl-:1]"}, "about": "An equilibrium in water at 25 °C and infinite dilution, of the sort that decides what wet etches, cleans and polishes dissolve and keep in solution. A complex here has one central atom, and is given in its lowest form found, with whatever number of bound waters that has. Ions and ligands are crossed to fill series, so many of these species would really precipitate, polymerise or react further, or form too slowly to be seen, and none of that is considered.", "series": ["Reduction of M(V) with 2 × chloride, at a net charge of −1, to M(IV), with no proton", "Reduction of Mo(V) with 2 × L, at a net charge of −1, to Mo(IV), with no proton", "Reduction of Mo(V) with n × chloride, at a net charge of −1, to Mo(IV), with no proton", "Reduction of Mo(V) with 2 × chloride, at a net charge of q, to Mo(IV), with no proton"], "method": {"solvent": "There are two models of the water, both inside a continuum. The fuller one gives each solute 12 explicit outer waters, beyond any that are bound to its centre. The other has no outer waters. The continuum has no hydrogen bonds, and hydrates small or highly charged ions too weakly, so without outer waters a reaction that neutralises charge is often too favourable by many powers of ten.", "structures": "The learned potential OrbMol-v2, with a cheap continuum and corrections from DFT, searched the number of bound waters, the donors, the protons' places, the shape and the conformation. The lowest forms were then relaxed in B3LYP-D4 by PySCF, in C-PCM water with SMD's radii, with def2-SVP on H to F, def2-TZVP on heavier atoms (less the main groups' f functions), and diffuse functions on N, chalcogens and halogens. They were ranked by their free energy in ωB97M-V, the main method, less 8 kJ/mol for each bound water, which is our estimate of its gain from outer waters. The lowest was given outer waters, as were any close second and any likely form with one or two more bound waters, which may last only among outer ones. The lowest of those was then taken, by that method and the potential's vibrations, or by DFT's own where those were in doubt. It's used in every method. The model with no outer waters uses the form from which that cluster was begun, which needn't be its own lowest. Except under its clusters, a species is described below as it is with no outer waters.", "outer_waters": "The learned potential searched about 250 arrangements of the outer waters on that form, and B3LYP-D4 relaxed the whole of the likeliest cluster in which the solute keeps its protons and ligands. Its vibrations are from one-sided differences of DFT's forces, less the potential's estimate of their anharmonic error. A solute X has the chemical potential of X(H₂O)₁₂, less that of (H₂O)₁₂ at a twelfth of the liquid's concentration. One minimum so stands for the liquid's many arrangements. Bound waters may come off as it relaxes, which leaves more than 12 outer ones, and those further ones are subtracted at water's own chemical potential. The solute's conformation isn't searched again among the waters, so it may keep an inner hydrogen bond that they would really open. A free ligand, or an ion with only water's ligands, usually has the mean of two or three independent searches. Any CCSD(T) value with outer waters is ωB97M-V's, plus what CCSD(T) changes in the reaction without them, in which each proton is for this counted as H₃O⁺ less H₂O. There is none if a species has another form among the waters.", "free_energies": "All methods share the terms for nuclear motion: a rigid rotor with B3LYP-D4's unscaled harmonic vibrations, from differences of its forces, with Grimme's free-rotor entropy for modes under about 100 cm⁻¹. Small imaginary wavenumbers, which waters' nearly free turns often give, count as real. The terms include the spin's multiplicity and the symmetry number, which for a complex and its clusters is that of its donors on the nearest ideal polyhedron, halved if it's chiral and its ligand isn't. A linear complex has the whole molecule's, if that is larger. Other forms, conformers and orbital degeneracy aren't counted. Solutes are at 1 mol/L, and water is the pure liquid.", "stand_ins": "So it searched again, with a closed-shell element standing in for the centre, for the forms and outer waters of [MoOCl₂(OH)₂(H₂O)]⁻, and for the forms and outer waters of [MoCl₂(OH)₄]²⁻. DFT relaxed both results with the real element, and the second was taken if it was clearly lower or a new form.", "energies": "Final energies are single points by PySCF, in the def2-TZVPD basis with density fitting, in SMD's continuum of water at 25 °C, with SMD18's radii for Br and I and at least 2 Å for each metal. Elements past Kr have def2's scalar-relativistic core potentials, and there is no other relativity, no spin–orbit coupling and no counterpoise correction. The second continuum is C-PCM, with 1.2 times the van der Waals radii (1.32 Å for H, and at least 2.4 Å for metals) and no surface tensions. The values in a vacuum are on the same structures. There most ions with two or more negative charges don't bind their last electrons, which only the basis holds in. Open shells are unrestricted. Several fillings of the centre's open shell were tried where its levels lie close.", "water": "With outer waters, a water molecule's chemical potential is the step from (H₂O)₁₂ to (H₂O)₁₃, by the means of about 16 searches of each. Without them, it's that of one molecule in the continuum, at 55.34 mol/L.", "protons": "With outer waters, the proton's chemical potential is calculated, as the step from (H₂O)₁₂ to H⁺(H₂O)₁₂. Without them it isn't calculated: its hydration free energy is −1112.5 kJ/mol, which Tissandier and colleagues derived from measurements (as given by Kelly, Cramer and Truhlar, J. Phys. Chem. B 111, 408).", "electrons": "The electron is at the standard hydrogen electrode, with H₂ gas at 1 bar calculated in the same method.", "properties": "Charges, spins and Wiberg's bond orders are of ωB97M-V's orbitals in SMD, in intrinsic atomic orbitals that are built on the free atoms' Hartree–Fock orbitals. The frontier levels are that calculation's too, where the lowest empty one is often a diffuse state, and the dipole is about the centre of mass.", "tests": "Of 464 species that were searched again with twice the starts, 13 came out over 14 kJ/mol lower with outer waters, which is 2.5 powers of ten in a constant, and 13 as much higher. The largest fall was 25 kJ/mol. Of 925 searches of outer waters on ions that had several, 1 ended over 25 kJ/mol above their middle one, or the lower of two. Such a stray is left out, but wouldn't be noticed in a complex with a ligand, which nearly always has only one. In 189 reactions with no outer waters, ωB97M-V/def2-QZVPPD was 2.9 kJ/mol from the main method on average (4.2% of their free energies' mean size). In 189 reactions with no outer waters, ωB97M-V by Psi4 was 0.9 kJ/mol from the main method on average (1.3% of their free energies' mean size).", "runs": "The runs below include those on rival forms, whose warnings needn't apply to the forms that are used."}, "results": [{"model": "with 12 outer waters", "equation": "[MoOCl₂(OH)₂(H₂O)]⁻ + e⁻ ⇌ [MoCl₂(OH)₄]²⁻", "known_error": "Against 76 potentials that were measured, or follow from measured constants, ωB97M-V's values with 12 outer waters were 0.20 V off on average (34% of their mean size), with a mean error of +0.12. The other methods' average misses were: PBE0-D3(BJ) 0.19, r²SCAN-D4 0.31, CCSD(T) 0.08 (on 12). Between like-charged cases that differ only in the ion or the ligand, the 104 changes were off by 35% of their measured mean size, and 96% of the 83 of 0.2 V or more had the right sign. Within one oxidation state, the 46 changes were off by 14% of their measured mean size, and 100% of the 35 of 0.2 V or more had the right sign. The check of ωB97M-V, whose marks were 0.3 V, 50% and 85%, was passed. For the 4 with this case's charges, the mean error was +0.44. For the 6 with this ligand, the mean error was +0.02, with a standard deviation of 0.19. Too few have this ion to give an error for those.", "scatter": "Independent searches of one solute's outer waters scatter by about 6 kJ/mol, which here is a standard deviation of about 0.08 in the value.", "standard potential against the hydrogen electrode, in V": {"ωB97M-V": -0.37, "PBE0-D3(BJ)": -0.42, "r²SCAN-D4": -0.62}, "agreement": "The 3 methods agree in sign, and span 0.25, or 68% of ωB97M-V's value. They share the structures and the model of the water, whose errors aren't in that spread."}, {"model": "with no outer waters", "equation": "[MoOCl₂(OH)₂(H₂O)]⁻ + e⁻ ⇌ [MoCl₂(OH)₄]²⁻", "known_error": "Against 76 potentials that were measured, or follow from measured constants, ωB97M-V's values with no outer waters were 0.47 V off on average (83% of their mean size), with a mean error of +0.43. The other methods' average misses were: PBE0-D3(BJ) 0.36, r²SCAN-D4 0.27, LC-ωPBE-D3(BJ) 0.44, CCSD(T) 0.29 (on 12). Between like-charged cases that differ only in the ion or the ligand, the 104 changes were off by 29% of their measured mean size, and 99% of the 83 of 0.2 V or more had the right sign. Within one oxidation state, the 46 changes were off by 18% of their measured mean size, and 100% of the 35 of 0.2 V or more had the right sign. The check of ωB97M-V, whose marks were 0.3 V, 50% and 85%, was missed. For the 4 with this case's charges, the mean error was +0.18. For the 6 with this ligand, the mean error was +0.51, with a standard deviation of 0.38. Too few have this ion to give an error for those.", "standard potential against the hydrogen electrode, in V": {"ωB97M-V": -0.66, "PBE0-D3(BJ)": -0.94, "r²SCAN-D4": -1.12, "LC-ωPBE-D3(BJ)": -0.77}, "agreement": "The 4 methods agree in sign, and span 0.46, or 70% of ωB97M-V's value. They share the structures and the model of the water, whose errors aren't in that spread.", "in_another_continuum": {"ωB97M-V in C-PCM": -0.82}}], "free_energy's_parts_kJ_per_mol, with H₂ as the reductant": {"ωB97M-V energy in a vacuum": 1773.5, "ωB97M-V SMD solvation": -577.2, "the protons' cited hydration": -1112.5, "B3LYP-D4 nuclear motion, with spin and symmetry": -19.7, "total with no outer waters": 64.1, "ωB97M-V change to the model with outer waters": -28.2, "total with 12 outer waters": 35.9}, "species": [{"species": "[MoOCl₂(OH)₂(H₂O)]⁻", "spin": "doublet", "spins_tried": ["doublet"], "ωB97M-V_⟨S²⟩": 0.757, "coordination_number": 6, "shape": "distorted octahedral", "opposite_each_other": ["Cl and OH", "Cl and OH", "H₂O and O"], "bonds_to_the_centre": [{"donor": "Cl", "B3LYP-D4_lengths_Å": [2.451, 2.454], "ωB97M-V_bond_orders": [0.54, 0.53]}, {"donor": "O", "B3LYP-D4_lengths_Å": [1.685], "ωB97M-V_bond_orders": [1.88]}, {"donor": "OH", "B3LYP-D4_lengths_Å": [1.951, 1.959], "ωB97M-V_bond_orders": [0.72, 0.7]}, {"donor": "H₂O", "B3LYP-D4_lengths_Å": [2.5], "ωB97M-V_bond_orders": [0.14]}], "ωB97M-V_charges_e": {"Mo": 1.61, "Cl, on average": -0.59, "H₂O": 0.08, "OH, on average": -0.47, "O": -0.56}, "ωB97M-V_spin_on_the_centre": 0.98, "most_positive_proton": {"on": "O", "ωB97M-V_charge_e": 0.419, "B3LYP-D4_bond_length_Å": 0.971}, "ωB97M-V_levels_eV": {"highest filled": -8.741, "lowest empty": -0.11}, "ωB97M-V_dipole_D": 5.51, "ωB97M-V_SMD_solvation_energy_kJ_per_mol": -251.0, "B3LYP-D4_zero_point_energy_kJ_per_mol": 147.3, "symmetry_number": 1, "searched": {"relaxations by the learned potential": 264, "constitutions ranked by DFT": 19, "forms that DFT began to relax": 14}, "other_forms": [{"form": "[MoOCl₂(OH)₂]⁻", "spin": "doublet", "shape": "trigonal bipyramidal", "donors": {"Cl": 2, "OH": 2, "O": 1}, "free_energy_above_it_with_no_outer_waters_kJ_per_mol": {"ωB97M-V": -5.2, "PBE0-D3(BJ)": -10.6, "r²SCAN-D4": -4.2, "LC-ωPBE-D3(BJ)": -7.7}}], "B3LYP-D4_harmonic_wavenumbers_cm⁻¹": "102 111 131 148 155 167 192 211 242 254 264 280 302 347 386 483 522 548 592 775 795 972 1587 3743 3745 3760 3818", "B3LYP-D4_atoms_Å": "Mo 0.000 0.000 0.000; Cl -0.123 -2.046 1.343; Cl 1.606 -1.033 -1.541; O -1.461 -1.450 -1.419; O -1.762 0.463 0.697; O -0.433 1.250 -1.444; O 1.097 0.835 0.970; H -2.167 1.213 0.229; H -1.872 -2.149 -0.884; H 0.175 1.201 -2.200; H -0.928 -1.927 -2.076", "forms_compared_with_outer_waters": {"about": "Each is from its own search, and as DFT left it. Their free energies are by ωB97M-V and the learned potential's vibrations, and are unsure by about 10 kJ/mol. ", "forms": [{"form": "[MoOCl₂(OH)₂(H₂O)]⁻", "spin": "doublet", "shape": "octahedral", "donors": {"Cl": 2, "H₂O": 1, "OH": 2, "O": 1}, "free_energy_kJ_per_mol": 0}, {"form": "[MoOCl₂(OH)₂]⁻", "spin": "doublet", "shape": "trigonal bipyramidal", "donors": {"Cl": 2, "OH": 2, "O": 1}, "free_energy_kJ_per_mol": 2}]}, "its_clusters_with_outer_waters": [{"hydrogen_bonds_given_to_the_outer_waters": 3, "hydrogen_bonds_taken_from_them": 5, "ωB97M-V_charge_on_them_e": -0.12, "B3LYP-D4_bonds_to_the_centre_Å": {"Cl": [2.469, 2.479], "O": [1.684], "OH": [1.939, 1.947], "H₂O": [2.467]}, "ωB97M-V_chemical_potential_less_that_with_no_outer_waters_kJ_per_mol": 14.8}], "the_first_cluster's_B3LYP-D4_atoms_Å": "Mo 0.000 0.000 0.000; Cl 0.395 -1.853 1.599; Cl -0.191 -1.653 -1.824; O -2.305 -0.822 0.310; O -0.561 1.069 1.527; O -0.917 1.293 -1.116; O 1.627 0.371 -0.226; H -1.165 1.832 1.367; H -2.502 -1.211 1.201; H -1.276 1.063 -2.008; H -2.543 -1.515 -0.326; O -3.820 2.955 -2.084; H -4.041 2.343 -1.348; H -3.040 3.443 -1.737; O -1.443 3.938 -0.880; H -1.793 3.934 0.033; H -1.142 2.999 -0.985; O -1.524 0.316 3.900; H -2.066 -0.469 3.671; H -1.096 0.560 3.033; O -2.893 2.652 4.255; H -3.812 2.479 4.509; H -2.464 1.760 4.209; O -2.912 -1.842 2.770; H -3.856 -2.002 2.928; H -2.477 -2.696 2.930; O -4.138 1.256 0.119; H -4.988 0.926 0.446; H -3.522 0.486 0.147; O -2.281 1.106 -3.510; H -2.726 0.234 -3.430; H -2.903 1.755 -3.105; O 0.549 0.057 5.636; H -0.255 0.094 5.055; H 0.477 -0.782 6.115; O -2.562 3.064 1.530; H -3.224 2.473 1.107; H -2.733 3.000 2.499; O -3.192 -1.524 -3.109; H -2.327 -1.719 -2.699; H -3.823 -1.567 -2.374; O 2.505 2.448 2.481; H 2.450 1.540 2.868; H 3.089 2.934 3.080; O 2.335 -0.102 3.533; H 1.752 -0.054 4.330; H 1.821 -0.643 2.902"}, {"species": "[MoCl₂(OH)₄]²⁻", "spin": "triplet", "spins_tried": ["triplet", "singlet"], "ωB97M-V_⟨S²⟩": 2.01, "coordination_number": 6, "shape": "octahedral", "opposite_each_other": ["Cl and Cl", "OH and OH", "OH and OH"], "bonds_to_the_centre": [{"donor": "Cl", "B3LYP-D4_lengths_Å": [2.472, 2.472], "ωB97M-V_bond_orders": [0.5, 0.5]}, {"donor": "OH", "B3LYP-D4_lengths_Å": [2.014, 2.014, 2.014, 2.015], "ωB97M-V_bond_orders": [0.63, 0.63, 0.63, 0.63]}], "ωB97M-V_charges_e": {"Mo": 1.54, "Cl, on average": -0.63, "OH, on average": -0.57}, "ωB97M-V_spin_on_the_centre": 1.9, "most_positive_proton": {"on": "O", "ωB97M-V_charge_e": 0.371, "B3LYP-D4_bond_length_Å": 0.97}, "ωB97M-V_levels_eV": {"highest filled": -8.099, "lowest empty": 0.529}, "ωB97M-V_dipole_D": 0.01, "ωB97M-V_SMD_solvation_energy_kJ_per_mol": -828.1, "B3LYP-D4_zero_point_energy_kJ_per_mol": 139.1, "symmetry_number": 8, "searched": {"relaxations by the learned potential": 528, "constitutions ranked by DFT": 26, "forms that DFT began to relax": 28}, "other_forms": [{"form": "[MoOCl₂(OH)₂]²⁻", "spin": "singlet", "shape": "trigonal bipyramidal", "donors": {"Cl": 2, "OH": 2, "O": 1}, "free_energy_above_it_with_no_outer_waters_kJ_per_mol": {"ωB97M-V": 6.5, "PBE0-D3(BJ)": 18.6, "r²SCAN-D4": 36.3, "LC-ωPBE-D3(BJ)": 25.9}}, {"form": "[MoOCl₂(OH)₂]²⁻", "spin": "triplet", "shape": "trigonal bipyramidal", "donors": {"Cl": 2, "O": 1, "OH": 2}, "free_energy_above_it_with_no_outer_waters_kJ_per_mol": {"ωB97M-V": 14.5, "PBE0-D3(BJ)": 8.1, "r²SCAN-D4": 14.8, "LC-ωPBE-D3(BJ)": 15.5}}], "B3LYP-D4_harmonic_wavenumbers_cm⁻¹": "110 112 163 171 174 185 187 230 239 251 273 278 315 353 378 448 456 457 567 696 706 706 725 3768 3768 3769 3770", "B3LYP-D4_atoms_Å": "Mo 0.000 0.000 0.000; Cl 2.339 -0.203 0.771; Cl -2.339 0.202 -0.771; O -0.353 -1.877 0.640; O 0.354 1.877 -0.640; O -0.520 0.712 1.811; O 0.520 -0.712 -1.811; H 0.428 -2.302 1.026; H -0.429 2.303 -1.023; H 0.228 0.773 2.425; H -0.227 -0.770 -2.426", "its_clusters_with_outer_waters": [{"hydrogen_bonds_given_to_the_outer_waters": 3, "hydrogen_bonds_taken_from_them": 10, "ωB97M-V_charge_on_them_e": -0.53, "B3LYP-D4_bonds_to_the_centre_Å": {"Cl": [2.475, 2.49], "OH": [1.973, 1.991, 2.029, 2.056]}, "ωB97M-V_chemical_potential_less_that_with_no_outer_waters_kJ_per_mol": -20.5}], "the_first_cluster's_B3LYP-D4_atoms_Å": "Mo 0.000 0.000 0.000; Cl 2.343 -0.206 0.770; Cl -2.355 0.261 -0.765; O -0.359 -1.904 0.371; O 0.384 1.965 -0.466; O -0.578 0.575 1.816; O 0.591 -0.488 -1.879; H 0.414 -2.478 0.569; H -0.372 2.447 -0.834; H 0.135 0.737 2.462; H -0.122 -0.646 -2.529; O 1.901 -3.628 0.524; H 2.027 -3.359 -0.424; H 2.522 -3.065 1.012; O 1.054 3.558 1.600; H 0.862 2.983 0.807; H 1.650 4.254 1.287; O -1.658 3.045 2.199; H -0.801 3.511 2.124; H -1.386 2.099 2.067; O -1.459 -3.389 -1.660; H -1.551 -2.758 -2.397; H -1.094 -2.840 -0.922; O 1.727 1.584 3.413; H 2.224 0.986 2.827; H 1.557 2.369 2.841; O -2.765 3.449 -0.273; H -2.381 3.379 0.639; H -2.747 2.525 -0.588; O -5.362 4.339 -0.106; H -5.361 5.218 -0.514; H -4.424 4.031 -0.173; O 2.131 -2.734 -2.047; H 3.016 -2.313 -2.043; H 1.521 -1.951 -1.988; O 2.679 0.650 -3.166; H 2.742 1.526 -2.722; H 1.887 0.233 -2.732; O 2.611 2.943 -1.600; H 2.346 3.761 -2.046; H 1.777 2.600 -1.174; O -1.677 -1.171 -3.512; H -2.217 -0.612 -2.921; H -1.921 -0.915 -4.414; O 4.381 -0.983 -1.777; H 4.033 -0.802 -0.886; H 3.862 -0.355 -2.343"}], "run_times": ["a search by a learned potential (OrbMol-v2, with a cheap continuum), with single points and forces by B3LYP-D4 in C-PCM water in PySCF, 3 runs (14 atoms): 241 to 355 s each on 8 vCPUs (AMD EPYC).", "relaxation of the likeliest forms by B3LYP-D4 in C-PCM water, in PySCF, 6 runs (11 atoms): 157 to 670 s each on 8 vCPUs (AMD EPYC, Intel Xeon).", "a search by a learned potential (OrbMol-v2, with a cheap continuum and a closed-shell stand-in for the centre), with single points and forces by B3LYP-D4 in C-PCM water in PySCF, 3 runs (11 to 14 atoms): 122 to 385 s each on 8 vCPUs (AMD EPYC).", "a search by a learned potential (OrbMol-v2, with a cheap continuum), with single points by B3LYP-D4 in C-PCM water in PySCF (3 atoms): 18 s on 8 vCPUs (AMD EPYC).", "relaxation of the likeliest forms by B3LYP-D4 in C-PCM water, in PySCF (3 atoms): 17 s on 4 vCPUs (AMD EPYC).", "vibrations by B3LYP-D4 in C-PCM water, in PySCF, 5 runs (2 to 8 atoms): 5 to 293 s each on 4 vCPUs (AMD EPYC, Intel Xeon).", "def2-TZVPD single points in PySCF, in four functionals in SMD water, and in ωB97M-V also in C-PCM and a vacuum, 18 runs (2 to 11 atoms): 5 to 574 s each on 4 vCPUs (AMD EPYC).", "vibrations by B3LYP-D4 in C-PCM water, in PySCF, 2 runs (11 atoms): 137 to 214 s each on 16 vCPUs (AMD EPYC, Intel Xeon).", "a search of outer waters by a learned potential (OrbMol-v2, with a cheap continuum), 3 runs (44 to 47 atoms): 629 to 804 s each on 32 vCPUs (AMD EPYC, Intel Xeon).", "relaxation with outer waters by B3LYP-D4 in C-PCM water, in PySCF, 6 runs (44 to 47 atoms): 821 to 2,019 s each on 16 vCPUs (AMD EPYC, Intel Xeon).", "a search of outer waters by a learned potential (OrbMol-v2, with a cheap continuum), with a closed-shell stand-in for the centre, 3 runs (44 to 47 atoms): 1,023 to 1,264 s each on 32 vCPUs (AMD EPYC).", "def2-TZVPD single points in PySCF, in three functionals in SMD water, 3 runs (44 to 47 atoms): 1,056 to 1,355 s each on 16 vCPUs (AMD EPYC, Intel Xeon).", "vibrations with outer waters by B3LYP-D4 in C-PCM water, in PySCF, 6 runs (47 atoms): 1,200 to 1,840 s each on 32 vCPUs (AMD EPYC, Intel Xeon).", "relaxation by B3LYP-D4 in C-PCM water, in PySCF (2 atoms): 17 s on 4 vCPUs (AMD EPYC)."]}